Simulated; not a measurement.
{"formula": "C10H12Br2O4", "space_group": "P2_1/c", "property": "Bader charges", "method": {"name": "r²SCAN+rVV10, with Bader's analysis of the density", "program": "our DFT code", "known_error": "In our tests on over 100 crystals, our DFT code's and VASP's mean charges of an element differed by 0.01 e in the median, and by about 0.3 e at most, in perchlorates, where our DFT code's match a calculation with all the electrons."}, "notes": ["Sites are numbered by element in the order of the structure's list, and are given only where an element's atoms differ by 0.05 e or more.", "A Bader charge is not an oxidation state: in a salt it's usually smaller, and in an alloy it also counts how the atoms share the space.", "Our own script averages the atoms' charges, and gives any maximum of the density on a bond between two like atoms of a non-metal or metalloid to those atoms.", "The remaining notes are on the crystal's structure and ground state.", "In a crystal of molecules, the gap in r²SCAN+rVV10 was typically 35 to 45% narrower than by G₀W₀ in our tests."], "values": {"mean_charges_e": {"C": 0.39, "H": 0.1, "O": -1.18, "Br": -0.18}, "charges_of_unlike_sites_e": {"C1": -0.01, "C2": -0.04, "C3": 1.59, "C4": 0.46, "C5": -0.03, "H1": 0.1, "H2": 0.11, "H3": 0.1, "H4": 0.11, "H5": 0.06, "H6": 0.08, "O1": -1.23, "O2": -1.14}, "mean_basin_volumes_Å3": {"C": 9.0, "H": 5.7, "O": 15.6, "Br": 33.4}}, "structure": {"cell": {"a": 13.666, "b": 5.403, "c": 7.938, "beta": 99.13}, "sites": [["C", "4e", 0.0128, 0.1175, 0.4663], ["C", "4e", 0.0885, 0.1601, 0.3796], ["C", "4e", 0.1594, 0.5258, 0.8386], ["C", "4e", 0.3004, 0.586, 0.7083], ["C", "4e", 0.3486, 0.0271, 0.0707], ["H", "4e", 0.0337, 0.7732, 0.0122], ["H", "4e", 0.1009, 0.1535, 0.8369], ["H", "4e", 0.2665, 0.7613, 0.6625], ["H", "4e", 0.296, 0.0793, 0.9591], ["H", "4e", 0.3535, 0.6203, 0.8239], ["H", "4e", 0.4046, 0.5973, 0.5352], ["O", "4e", 0.1625, 0.7443, 0.8769], ["O", "4e", 0.2248, 0.0787, 0.2494], ["Br", "4e", 0.4214, 0.1682, 0.6482]], "relaxed_in": "r²SCAN+rVV10", "starting_structure": "a measured one from the Crystallography Open Database"}, "ground_state": {"method": "r²SCAN+rVV10", "program": "our DFT code", "energy_above_hull_meV_per_atom": 244, "magnetic_order": "none"}, "notes_on_the_results": {"notes": ["The remaining notes are on the crystal's structure and ground state.", "Its volume ends 8% smaller than in the measured structure from which it began. The calculation leaves out thermal and zero-point expansion."]}, "run_times": {"this_property": ["Our DFT code, r²SCAN+rVV10 single point with Bader charges (56 atoms, 72 k-points): 43 s on 16 vCPUs (Intel Xeon)."]}}